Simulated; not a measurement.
{"material": "amorphous Sn₇₅Al₁₇Ga₈ oxide", "family": "amorphous oxide semiconductors", "design": {"base": "Sn", "second": "Al", "second_percent": 17, "third": "Ga", "third_percent": 8, "fourth": null, "fourth_percent": 0}, "nominal_atomic_percent": {"Al": 5.91, "Ga": 2.78, "O": 65.22, "Sn": 26.09}, "method": "One cell of this glass, which learned potentials quenched from the melt and DFT then relaxed. One cell's values scatter about the glass's. Springs kept the hot anions from pairing. So fast a quench leaves more disorder than a real glass has, and the composition may really crystallise or unmix. VASP then calculated the cells in r²SCAN+rVV10 at one k-point, without spin. A cell counts as relaxed if no force is over 0.15 eV/Å. A learned potential proposes how the ions follow a strain or a field, and directions in which it slides are pinned. That can leave one cell's modulus a fifth too high. The moduli are Voigt's averages, an upper bound. Neighbours are counted within 1.32 times the cation's usual distance to its three nearest anions, and their means are over the cations. The mean bond length averages each kind of bond's median. The formation energy is from the elements' crystals and molecules, whose runs had their own cutoff and k-meshes, with no correction. The electrons' responses are plain r²SCAN's. ε∞ is from our DFT code, by perturbation theory on a 3×3×3 mesh, with the cells as VASP had relaxed them. The ions' part of κ is VASP's, with Born charges from a finite field at one k-point. The spectrum is VASP's, of independent electrons on a 3×3×3 mesh, with the empty bands raised by HSE06's shift. Tauc's line is fitted where α is 30,000 to 200,000 per cm, and no gap is given where it ends well below the cells' lowest transitions. The index is at 633 nm, from our DFT code's ε∞, with that spectrum's dispersion.", "check_against_measurements": {"summary": "Against measurements on dense films and bulk glasses of oxides and oxynitrides, this method's mean error, and its root-mean-square error in a change, were: density 1% low and 5% (45 cases); Young's modulus 18% low and 21% (29 cases); index 1% high and 3% (34 cases); dielectric constant κ 3% low and 37% (76 cases); Tauc gap 13% low and 23% (31 cases, and 1 with no value). Over amorphous materials of all sorts, they were 1% high and 2% for 50 bond lengths, and 1% high and 13% for 53 coordination numbers. No formation energy or thermal conductivity was compared. Those cases had ε∞ from VASP's finite field at one k-point, so the index and κ with our DFT code's ε∞ haven't been compared with measurements.", "properties": {"density": {"bar": "met", "least_change_taken_as_resolved": "12%"}, "Young's modulus": {"bar": "missed, with an error in a change of 21% (23% among films), against a bar of 11% and 64% for predicting no change", "least_change_taken_as_resolved": "26%"}, "refractive index": {"bar": "missed, with an error in a change of 4.1% among films, against a bar of 3.5% and 19% for predicting no change", "least_change_taken_as_resolved": "7%"}, "dielectric constant κ": {"bar": "missed, with an error in a change of 37% (45% among films), against a bar of 15% and 90% for predicting no change", "least_change_taken_as_resolved": "57%"}, "mean bond length": {"bar": "missed, with an error in a change of 2.7% among films, against a bar of 2% and 22% for predicting no change", "least_change_taken_as_resolved": "4%"}, "mean coordination number": {"bar": "missed, with an error in a change of 13% (15% among films), against a bar of 10% and 69% for predicting no change", "least_change_taken_as_resolved": "17%"}}}, "atoms_in_the_cell": {"Al": 6, "Ga": 2, "O": 64, "Sn": 26}, "density_g_per_cm3": 6.168, "youngs_modulus_gpa": 142.247, "mean_coordination": 5.706, "mean_bond_length_angstrom": 2.032, "formation_energy_ev_per_atom": -1.986, "static_dielectric_constant": 14.417, "refractive_index": 2.072, "bulk_modulus_gpa": 127.548, "shear_modulus_gpa": 54.122, "electronic_dielectric_constant": 4.112, "hse06_gap_between_levels_at_gamma_ev": 2.573, "failures": [], "structure_from_the_learned_potential": {"cubic_cell_side_angstrom": 10.6, "positions_angstrom": {"Al": [[9.259, 2.587, 8.243], [5.248, 6.124, 1.889], [4.675, 4.715, 10.005], [7.244, 2.534, 0.359], [5.184, 4.144, 5.063], [0.899, 0.657, 1.033]], "Ga": [[2.306, 5.759, 1.616], [10.544, 2.45, 3.38]], "O": [[3.767, 3.503, 4.16], [3.705, 7.124, 1.513], [1.013, 2.979, 4.801], [5.548, 4.729, 8.33], [1.267, 4.603, 0.32], [9.921, 0.901, 8.416], [9.281, 5.946, 0.118], [1.091, 9.969, 6.157], [6.935, 3.949, 5.278], [3.508, 8.894, 4.555], [6.229, 8.822, 10.485], [5.825, 5.798, 0.171], [0.952, 6.496, 8.746], [7.535, 6.778, 8.454], [7.35, 0.813, 10.376], [8.095, 10.565, 2.12], [3.142, 1.936, 1.486], [2.184, 4.345, 6.812], [0.956, 8.136, 4.337], [10.348, 10.131, 0.419], [8.427, 5.89, 4.056], [7.414, 9.764, 8.323], [5.116, 6.845, 3.618], [8.732, 2.46, 3.853], [4.64, 5.656, 5.877], [10.584, 6.062, 5.574], [3.942, 4.679, 1.318], [3.192, 0.834, 4.644], [0.084, 0.468, 3.661], [6.863, 7.049, 1.879], [0.288, 8.878, 8.354], [3.439, 3.385, 9.345], [0.047, 3.853, 8.321], [9.301, 3.028, 6.462], [3.115, 9.605, 8.242], [4.877, 9.814, 2.541], [6.03, 1.446, 4.508], [4.755, 1.064, 8.612], [6.05, 1.84, 1.699], [4.347, 10.335, 0.068], [0.155, 2.221, 1.549], [2.129, 5.849, 3.551], [10.184, 4.535, 2.772], [4.838, 7.742, 8.248], [0.772, 6.956, 1.629], [9.096, 8.096, 3.115], [5.598, 9.956, 6.54], [2.356, 7.267, 6.572], [7.42, 2.108, 7.647], [6.774, 7.403, 5.879], [7.997, 3.752, 1.435], [1.716, 0.876, 10.021], [8.519, 0.28, 5.59], [6.921, 9.334, 4.286], [4.709, 2.929, 6.381], [8.771, 2.986, 9.917], [5.852, 4.475, 3.024], [1.937, 10.131, 2.137], [2.071, 8.35, 10.38], [2.037, 1.756, 7.407], [9.225, 8.477, 5.741], [8.888, 8.352, 10.237], [3.349, 5.849, 9.403], [5.736, 3.094, 10.155]], "Sn": [[0.424, 8.009, 6.411], [1.293, 0.078, 8.088], [5.98, 6.353, 7.341], [1.828, 4.575, 8.91], [7.66, 2.068, 5.588], [1.763, 10.017, 4.245], [5.275, 9.692, 8.667], [7.129, 7.384, 3.819], [7.407, 6.992, 10.439], [8.89, 10.293, 9.691], [3.386, 6.875, 4.768], [3.555, 1.577, 10.185], [6.332, 10.396, 1.276], [7.537, 9.243, 6.424], [9.914, 4.086, 0.701], [4.535, 2.985, 2.38], [2.808, 2.524, 5.772], [3.346, 9.031, 1.269], [8.963, 9.992, 3.762], [5.632, 2.77, 8.122], [10.49, 6.553, 3.479], [0.112, 7.545, 10.36], [2.788, 7.617, 8.569], [5.018, 10.331, 4.593], [7.857, 4.177, 3.343], [0.253, 4.228, 6.26]]}}, "structure_relaxed_by_dft": {"cubic_cell_side_angstrom": 10.59, "positions_angstrom": {"Al": [[9.249, 2.586, 8.241], [5.242, 6.116, 1.887], [4.671, 4.706, 9.996], [7.234, 2.53, 0.36], [5.184, 4.138, 5.054], [0.901, 0.649, 1.033]], "Ga": [[2.303, 5.752, 1.607], [10.54, 2.467, 3.362]], "O": [[3.757, 3.505, 4.161], [3.704, 7.116, 1.513], [1.013, 2.981, 4.798], [5.533, 4.72, 8.316], [1.27, 4.6, 0.324], [9.916, 0.907, 8.416], [9.281, 5.945, 0.116], [1.085, 9.956, 6.162], [6.935, 3.951, 5.29], [3.503, 8.883, 4.553], [6.201, 8.802, 10.466], [5.822, 5.786, 0.173], [0.951, 6.504, 8.735], [7.542, 6.731, 8.445], [7.338, 0.811, 10.354], [8.084, 10.575, 2.093], [3.125, 1.937, 1.488], [2.183, 4.35, 6.807], [0.953, 8.131, 4.339], [10.359, 10.093, 0.41], [8.427, 5.888, 4.036], [7.41, 9.751, 8.311], [5.11, 6.832, 3.61], [8.723, 2.453, 3.85], [4.636, 5.647, 5.872], [10.574, 6.051, 5.572], [3.949, 4.671, 1.319], [3.189, 0.837, 4.64], [0.087, 0.478, 3.65], [6.864, 7.039, 1.874], [0.26, 8.882, 8.367], [3.427, 3.385, 9.343], [0.043, 3.848, 8.325], [9.293, 3.024, 6.462], [3.111, 9.595, 8.233], [4.873, 9.8, 2.543], [6.029, 1.45, 4.497], [4.755, 1.061, 8.604], [6.032, 1.834, 1.69], [4.34, 10.335, 0.077], [0.146, 2.211, 1.527], [2.123, 5.845, 3.548], [10.185, 4.523, 2.769], [4.842, 7.731, 8.217], [0.767, 6.966, 1.626], [9.089, 8.104, 3.131], [5.595, 9.954, 6.53], [2.362, 7.266, 6.568], [7.42, 2.099, 7.643], [6.762, 7.4, 5.869], [7.985, 3.747, 1.437], [1.717, 0.873, 10.012], [8.52, 0.271, 5.578], [6.912, 9.333, 4.27], [4.707, 2.919, 6.373], [8.753, 2.984, 9.909], [5.842, 4.464, 3.041], [1.933, 10.122, 2.14], [2.086, 8.348, 10.37], [2.039, 1.758, 7.402], [9.214, 8.435, 5.783], [8.862, 8.348, 10.242], [3.349, 5.846, 9.408], [5.728, 3.095, 10.145]], "Sn": [[0.424, 7.991, 6.421], [1.289, 0.08, 8.085], [5.985, 6.335, 7.327], [1.825, 4.578, 8.903], [7.658, 2.062, 5.585], [1.756, 10.01, 4.252], [5.274, 9.684, 8.649], [7.12, 7.382, 3.814], [7.405, 6.973, 10.428], [8.884, 10.281, 9.681], [3.388, 6.866, 4.766], [3.551, 1.577, 10.176], [6.315, 10.381, 1.259], [7.536, 9.232, 6.416], [9.9, 4.088, 0.692], [4.525, 2.977, 2.384], [2.806, 2.526, 5.766], [3.344, 9.024, 1.271], [8.948, 10.007, 3.733], [5.633, 2.762, 8.114], [10.487, 6.556, 3.474], [0.115, 7.58, 10.352], [2.8, 7.608, 8.563], [5.012, 10.324, 4.587], [7.846, 4.171, 3.344], [0.252, 4.223, 6.259]]}}, "run_times": ["r²SCAN response to a field in our DFT code, 4 runs (98 to 103 atoms): 25 to 31 s each on one H100."]}